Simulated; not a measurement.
{"formula": "Ni2Rh4GaAl", "space_group": "P4/mmm", "property": "optical response and colour of a metal", "method": {"name": "r²SCAN", "program": "dft", "known_error": "In our tests on 21 metals, its reflectance near 633 nm missed the measured one by 4 percentage points in the median, but by 19 to 28 in copper, TiN and AuAl₂, and in an earlier test by 38 in VN."}, "notes": ["The spectrum is that of independent particles, without local fields or spin–orbit coupling. The free electrons' damping isn't calculated, but taken as 0.1 eV. The transitions between bands are smeared by 0.1 eV, and their lifetimes, which would smooth peaks and dips, are left out.", "A reflectance is a flat surface's at normal incidence, and the colour is that of its mirror reflection in daylight. They and ε are means over polarisations. The film is free-standing and has that mean ε, and the sunlight is AM1.5G. The sphere is far smaller than the wavelength, and a value for a range is a mean over photon energy.", "These are the figures of the magnetic order that is given, and can change much with that order. The plasma energy and colour can be far off if the moments are false.", "The lowest plasmon is taken as the first energy at which ε₁ rises through zero with an ε₂ under 2, or under 5 if that zero is sharp. The strongest peak of energy loss can lie far higher. Over 8 eV ε₁ often grazes zero, so the plasmon can be many eV wide, and another zero could have counted. Its energy hasn't been tested against measurement.", "The remaining notes are on the crystal's structure and ground state.", "r²SCAN can give a metal moments that are too large, or that the real one lacks, and can choose the wrong order."], "structure": {"cell": {"a": 4.18, "c": 5.917}, "sites": [["Ni", "1a", 0, 0, 0], ["Ni", "1d", 0.5, 0.5, 0.5], ["Rh", "4i", 0, 0.5, 0.2489], ["Ga", "1b", 0, 0, 0.5], ["Al", "1c", 0.5, 0.5, 0]], "relaxed_in": "r²SCAN", "starting_structure": "a calculated one from the Open Quantum Materials Database"}, "values": {"unscreened_plasma_energy_of_free_electrons_eV": 4.53, "polarisation_of_plasmon_and_onset": "none, as they are those of the mean ε", "lowest_plasmon_eV": 19.25, "interband_onset_eV": null, "reflectance_percent": {"450 nm": 61, "550 nm": 64, "633 nm": 62, "650 nm": 61}, "permittivity_at_633_nm": {"ε1": 0.45, "ε2": 36}, "interband_ε2": {"0.5 eV": 9.1, "0.75 eV": 9.3, "1 eV": 25, "1.25 eV": 43, "1.5 eV": 41, "2 eV": 36, "3 eV": 13, "5 eV": 5.7}, "colour_CIELAB": {"L*": 84, "a*": 1, "b*": 3, "C*": 3}, "sunlight_absorbed_by_an_opaque_piece_percent": 39, "daylight_through_a_10_nm_film_percent": 16, "width_of_hyperbolic_range_eV": 0.0, "absorption_of_a_small_sphere_in_water_um2_per_um3": {"400 to 700 nm": 13, "700 to 1350 nm": 3.1}, "mean_interband_ε2_from_800_to_2500_nm": 26}, "ground_state": {"method": "r²SCAN", "program": "dft", "energy_above_hull_meV_per_atom": 10, "magnetic_order": "ferromagnetic"}, "notes_on_the_results": {"notes": ["The free electrons' plasma energy is 4.53 eV (4.6 across c and 4.5 along c). The mean ε₁ first rises through zero at 0.72 eV, but with an ε₂ of 14 that is too damped to count as a plasmon. The lowest zero that is sharp, or has little loss, is the plasmon at 19.25 eV.", "Up to 8 eV, the mean ε₂ of the transitions between bands has a local peak of 43 at 1.4 eV. It is already over 1 at 0.3 eV, the lowest energy that is looked at, so no onset is given. A clear window, in which it stays under 1 just above the plasmon, is looked for only where the plasmon lies under 5 eV.", "The absorption of a small sphere of it in water has no strong, clear peak between 0.5 and 5 eV, but rises to 75 μm² per μm³ by 5 eV. The sphere's plasmon needs ε₁ near −3.5 and a small ε₂."]}, "run_times": {"this_property": ["r²SCAN single point with independent-particle optics (8 atoms, 864 k-points, 129 bands, k·p interpolation between the k-points, spin-polarised): 2.9 min on 4 vCPUs (AMD EPYC)."]}}